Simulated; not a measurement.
{"film": "amorphous Ge₂As₃Se₅", "guest": "Mg", "charge": "0", "method": "Plane-wave PAW DFT in our DFT code, at Γ, in fixed periodic cells with one added atom of the guest. Many starts were proposed by a learned potential, and r²SCAN found every structure here, with a cutoff of 330 eV, coarse grids and a held total spin. Energies are single points at those structures, with a free spin and the program's search for lower electronic states, in r²SCAN, r²SCAN+rVV10 and PBEsol at 570 eV, and in HSE06 and DD-PBE0 at 510 eV. (The cutoffs are smooth, and the program's warnings quote their upper ends, 10% higher.) Another method may prefer another site, spin or path than r²SCAN's. DD-PBE0 is PBE0 with 1/ε∞ of exact exchange, here 0.14. A full shell with a wide gap was tested for a magnetic state only in r²SCAN. There is no spin–orbit coupling, and no thermal or zero-point term. A cell's highest filled and lowest empty Kohn–Sham levels are given where they lie at the guest, shifted for its images, which can put them outside the gap.", "cells": "The film is modelled by 6 periodic cells, with no surface, which were chosen from 10 for a low energy and a wide gap. First a learned NEP potential quenched them from the melt at a median rate of about 0.5 K/ps under 0.3 GPa, and the learned PET-MAD-S 1.6 annealed those. r²SCAN, in an earlier build of our DFT code, then aged each by keeping whichever of over 100 local disturbances lowered it, and r²SCAN+rVV10 relaxed it to zero stress. This record uses 2 of them.", "check_against_measurements": "This film and charge haven't been checked. In the method's main check, which it missed, singly charged ions' barriers in SiO₂ and As₂Se₃ were about a quarter too low. Six looser comparisons were from 56% too low to 31% too high, and four disputed or doubtful measurements were missed by factors of 2 to 9.", "known_errors": "Cells' barriers scatter by a median 21% of their mean. A missed chain leaves a barrier too high, and a missed site too low. Searched twice as hard from another seed, 11 barriers under 2.8 eV moved by a mean of 7% (37% at worst). Higher ones are usually too high: 11 moved by a mean of 12% (39% at worst), mostly downwards. The RPA, at r²SCAN's structures, differed from 113 full shells' barriers by a mean of 4%, and VASP's r²SCAN from 14 barriers by 1%. In cells four times as large, 9 barriers at charge +1 moved by a mean of 1.4%, and 3 other saddles weren't found again. Real films have rarer and deeper traps, and other defects, than a few small cells do.", "film_alone": {"atoms_in_a_cell": {"As": 30, "Ge": 20, "Se": 50}, "density_g_per_cm3": 4.48, "r²SCAN_permittivity_at_Γ_as_a_median_of_three_cells": {"static": 9.21, "optical": 6.99}, "gap_at_Γ_eV": {"r²SCAN": 1.32, "r²SCAN+rVV10": 1.31, "PBEsol": 1.06, "HSE06": 1.78, "DD-PBE0": 1.85}, "flaws_summed_over_these_cells": {"As with 4 bonds": 1, "Ge with 3 bonds": 2, "Ge with 2 bonds": 2, "Se with 3 bonds": 3, "Se with 1 bonds": 2}}, "definitions": "A cell's barrier is the highest top on the lowest chain of hops found that takes the guest from its lowest site to a site at least 10 Å away, and counts from the lowest site. The search, in r²SCAN, pulled the guest from the low sites in many directions, ran elastic bands between some of them, converged the saddles that mattered, and relaxed to both sides of each. The other methods were run only at the first site and r²SCAN's one or two highest tops, so they can miss their own highest. It's that atom's own barrier, with no field and no other defect. The charge is the whole cell's, and the barrier has no correction for its images. The film's strain energy is that of its atoms as they stand, with the guest taken away, over the untouched film. Its lasting change compares the last site with the first, each emptied and relaxed. Two of the film's atoms count as bonded up to 0.33 Å over their covalent radii's sum, unless both are Si, Ge, B or P and they share two or more N, O or C neighbours. A bond is listed as broken or made only if their distance also changes by over 0.5 Å, and a metal's contacts with metals, Si or Ge aren't listed.", "this_charge's_mean_energy_over_the_stablest_at_mid-gap_eV": {"r²SCAN": 0.0, "HSE06": 0.0}, "mean_barrier_eV": {"r²SCAN": 1.25, "r²SCAN+rVV10": 1.23, "PBEsol": 0.99, "HSE06": 1.28, "DD-PBE0": 1.16}, "methods_spread_percent_of_r²SCAN's": 23, "methods_agree_on_the_cells'_order": true, "rates": {"about": "log₁₀ of the rate a second of such a move, from each method's mean barrier, with an assumed prefactor of 10¹³ a second, no field, and the film and the charge unchanged. An error of 0.2 eV is 1.5 powers of ten at 400 °C.", "100 °C": {"r²SCAN": -3.9, "r²SCAN+rVV10": -3.6, "PBEsol": -0.4, "HSE06": -4.3, "DD-PBE0": -2.7, "r²SCAN's_slowest_and_fastest_cells": [-3.9, -3.8]}, "400 °C": {"r²SCAN": 3.6, "r²SCAN+rVV10": 3.8, "PBEsol": 5.6, "HSE06": 3.4, "DD-PBE0": 4.3, "r²SCAN's_slowest_and_fastest_cells": [3.6, 3.7]}}, "by_cell": {"cell 1": {"search": "3 paths that a learned potential proposed, 233 pulls (49 of them drawing together atoms of the film that had lost a bond) and 10 bands met 135 sites and 22 converged saddles, in 15,848 force calls, of which the last 3,593 gained little or nothing.", "barrier_eV": {"r²SCAN": 1.25, "r²SCAN+rVV10": 1.23, "PBEsol": 1.07, "HSE06": 1.36, "DD-PBE0": 1.25}, "r²SCAN": {"lowest_site": {"film's_bonds_changed": {"broken": {"Ge–Se": 1}}, "neighbours_Å": "Se 2.55, Se 2.57, Se 2.73, Se 2.80, Se 2.82", "guest's_Bader_charge_e": 1.65, "cell's_moment_μB": 0, "film's_strain_energy_eV": 1.97, "atoms_within_3.6_Å_of_the_guest_xyz": "Se -2.33 -0.68 -0.79; Se 1.41 -1.96 0.89; Se 1.85 1.26 -1.56; Se -0.16 2.66 0.85; Se -1.06 -0.03 2.61; Ge -3.02 0.18 1.24"}, "highest_top": {"distance_from_the_lowest_site_Å": 5.1, "film's_bonds_changed_since_then": "none", "neighbours_Å": "Se 2.56, Se 2.62, Se 2.72, Se 2.88, Se 3.12", "guest's_Bader_charge_e": 1.66, "cell's_moment_μB": 0, "film's_strain_energy_eV": 2.32, "atoms_within_3.6_Å_of_the_guest_xyz": "Se -0.97 -1.99 1.30; Se 1.58 2.08 0.31; Se -2.46 0.32 -1.11; Se 2.36 -1.60 0.40; Se -0.43 -1.82 -2.50; As -0.99 0.43 -3.26; Ge 3.45 0.51 0.03"}, "hops": [{"top_eV": 1.25, "neighbours_at_the_top_Å": "Se 2.56, Se 2.62, Se 2.72, Se 2.88, Se 3.12", "next_site_eV": 0.37, "neighbours_there_Å": "Se 2.56, Se 2.72, Se 2.74, Se 2.74, Se 2.99", "guest_moves_Å": 6.6, "film's_largest_move_Å": 0.8, "lesser_sites_passed": 3}, {"top_eV": 1.21, "neighbours_at_the_top_Å": "Se 2.47, Se 2.55, Se 2.65, Ge 2.88, As 3.14, Se 3.19", "next_site_eV": 1.03, "neighbours_there_Å": "Se 2.47, Se 2.54, Se 2.64, Se 2.67", "guest_moves_Å": 3.4, "film's_largest_move_Å": 1.7, "lesser_sites_passed": 1}, {"top_eV": 1.2, "neighbours_at_the_top_Å": "Se 2.47, Se 2.53, Se 2.61, Se 3.09", "next_site_eV": 0.95, "neighbours_there_Å": "Se 2.53, Se 2.58, Se 2.60, Se 2.64", "guest_moves_Å": 3.1, "film's_largest_move_Å": 1.7, "lesser_sites_passed": 2}], "film's_bonds_changed_at_the_end": {"broken": {"Ge–Se": 1}, "made": {"Ge–Se": 1}}, "lasting_change_in_the_film_eV": 0.0}}, "cell 2": {"search": "3 paths that a learned potential proposed, 113 pulls (16 of them drawing together atoms of the film that had lost a bond) and 7 bands met 119 sites and 14 converged saddles, in 9,416 force calls, of which the last 4,261 gained little or nothing.", "barrier_eV": {"r²SCAN": 1.24, "r²SCAN+rVV10": 1.24, "PBEsol": 0.91, "HSE06": 1.19, "DD-PBE0": 1.07}, "r²SCAN": {"lowest_site": {"film's_bonds_changed": {"broken": {"Se–Se": 1}, "made": {"As–Se": 1}}, "neighbours_Å": "Se 2.54, Se 2.68, Se 2.71, Se 2.77, Se 2.81", "guest's_Bader_charge_e": 1.65, "cell's_moment_μB": 0, "film's_strain_energy_eV": 1.61, "atoms_within_3.6_Å_of_the_guest_xyz": "Se 1.32 -2.08 -0.62; Se -1.20 -0.20 -2.39; Se -1.32 -1.01 2.15; Se 2.17 0.99 1.42; Se -0.99 2.54 0.66; As 0.23 -2.18 -2.67; As 2.11 1.31 -2.55"}, "highest_top": {"distance_from_the_lowest_site_Å": 5.3, "film's_bonds_changed_since_then": {"broken": {"As–Se": 1}, "made": {"Se–Se": 1}}, "neighbours_Å": "Se 2.61, Se 2.68, Se 2.75, Se 2.79, As 2.87, As 2.98, Ge 3.21", "guest's_Bader_charge_e": 1.65, "cell's_moment_μB": 0, "film's_strain_energy_eV": 2.04, "atoms_within_3.6_Å_of_the_guest_xyz": "Se 0.89 1.71 1.76; Se 0.94 1.54 -1.98; Se -2.49 1.17 0.02; Se -1.38 -1.31 2.04; As 1.22 -2.40 -0.99; As -2.73 -1.18 -0.01; Ge 0.72 3.12 -0.20; Ge -1.22 1.09 2.84; Ge -1.62 1.46 -2.64"}, "hops": [{"top_eV": 0.95, "neighbours_at_the_top_Å": "Se 2.55, Se 2.62, Se 2.72, Se 2.74, Se 2.84", "next_site_eV": 0.55, "neighbours_there_Å": "Se 2.52, Se 2.58, Se 2.62, Se 2.75", "guest_moves_Å": 2.4, "film's_largest_move_Å": 1.8, "lesser_sites_passed": 4}, {"top_eV": 1.14, "neighbours_at_the_top_Å": "Se 2.45, Se 2.61, Se 2.62, As 2.90", "next_site_eV": 0.79, "neighbours_there_Å": "Se 2.59, Se 2.65, Se 2.70, As 2.86, Se 2.90, As 3.07, Ge 3.09", "guest_moves_Å": 4.1, "film's_largest_move_Å": 0.4, "lesser_sites_passed": 1}, {"top_eV": 1.24, "neighbours_at_the_top_Å": "Se 2.61, Se 2.68, Se 2.75, Se 2.79, As 2.87, As 2.98, Ge 3.21", "next_site_eV": 0.25, "neighbours_there_Å": "Se 2.50, Se 2.50, Se 2.63, Ge 2.63", "guest_moves_Å": 1.8, "film's_largest_move_Å": 1.8, "lesser_sites_passed": 1}, {"top_eV": 0.93, "top_is": "the highest point of a pull or a band, as no saddle converged", "neighbours_at_the_top_Å": "Se 2.53, Se 2.62, As 2.79, Ge 2.79, Se 3.06, Se 3.08", "next_site_eV": 0.31, "neighbours_there_Å": "Se 2.63, Se 2.64, Se 2.69, Se 2.77, As 2.86, Ge 3.06", "guest_moves_Å": 3.3, "film's_largest_move_Å": 1.7, "lesser_sites_passed": 1}, {"top_eV": 0.67, "neighbours_at_the_top_Å": "Se 2.56, As 2.60, Se 2.63, Se 2.69, Se 2.98", "next_site_eV": 0.47, "neighbours_there_Å": "Se 2.55, As 2.60, Se 2.65, Se 2.67, Se 2.88, Ge 3.12", "guest_moves_Å": 1.0, "film's_largest_move_Å": 1.5}], "film's_bonds_changed_at_the_end": {"broken": {"As–Se": 1, "Ge–Se": 1}, "made": {"Se–Se": 1}}, "lasting_change_in_the_film_eV": 0.0}}}, "doubts": ["Some of these results are doubtful; see the notes after them."], "notes_on_the_results": {"doubts": ["At the lowest site in cell 1, the guest binds to or undoes a flaw of the cell's own (Ge with 2 bonds), which may hold some of the charge, and may be rarer in a real film."]}, "run_times": ["further relaxations at one charge, in r²SCAN at the searches' cutoff, in our DFT code, 2 runs (101 atoms): 172 to 173 s each on one H100.", "a stretch of the search for hops, in r²SCAN at the searches' cutoff, in our DFT code, 4 runs (101 atoms): 434 to 1,230 s each on one H100.", "searches for saddles and their ends with a learned potential, and not DFT, 4 runs (101 atoms): 453 to 475 s each on one shared H100.", "saddles from proposed paths, in r²SCAN at the searches' cutoff, in our DFT code, 2 runs (101 atoms): 199 to 235 s each on one H100.", "single points in r²SCAN, with the search for lower states, in our DFT code, 5 runs (100 to 101 atoms): 680 to 2,415 s each on 8 vCPUs (AMD EPYC 9755).", "single points in r²SCAN, then r²SCAN+rVV10, then PBEsol, with the search for lower states, in our DFT code, 6 runs (101 atoms): 401 to 576 s each on 8 vCPUs (AMD EPYC 9755).", "single points in HSE06, then DD-PBE0, with the search for lower states, in our DFT code, 6 runs (101 atoms): 45 to 60 s each on one H100.", "relaxations of the film with the guest taken out, in r²SCAN at the searches' cutoff, in our DFT code, 2 runs (100 atoms): 1,214 to 1,424 s each on 4 vCPUs (AMD EPYC 9755).", "bands that could complete a lower chain, in r²SCAN at the searches' cutoff, in our DFT code (101 atoms): 48 s on one H100."]}